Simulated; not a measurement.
{"formula": "SrCaCr2O8", "space_group": "I-4m2", "property": "band gap", "method": {"name": "HSE06, without phonons or spin–orbit coupling, but for the values that name the coupling", "program": "dft", "known_error": "We have no test on chromates, and in our tests on 35 oxides of other early transition metals with wide gaps, HSE06 lay 1.0 eV above the measured edge of absorption on average."}, "notes": ["The chromate ion also absorbs light below this gap, by an excitation within the ion, so the gap is no edge of absorption."], "values": {"band_gap_eV": 3.79, "gap_type": "direct", "valence_top_at": "Γ", "conduction_bottom_at": "Γ", "least_direct_gap_eV": 3.79, "band_gap_with_spin_orbit_eV": 3.79}, "structure": {"cell": {"a": 7.393, "c": 6.391}, "sites": [["Sr", "2a", 0, 0, 0], ["Ca", "2c", 0, 0.5, 0.25], ["Cr", "2b", 0, 0, 0.5], ["Cr", "2d", 0, 0.5, 0.75], ["O", "8i", 0.1786, 0, 0.653], ["O", "8i", 0.3262, 0, 0.0911]], "relaxed_in": "r²SCAN", "starting_structure": "a calculated one from the Alexandria database"}, "ground_state": {"method": "r²SCAN", "program": "dft", "energy_above_hull_meV_per_atom": 16, "band_gap_eV": 2.68, "magnetic_order": "none"}, "notes_on_the_results": {"notes": ["Spin–orbit coupling doesn't change the gap in r²SCAN on this structure, and so is taken not to change HSE06's."]}, "run_times": {"this_property": ["HSE06 single point with band energies (12 atoms, 45 k-points, bands at 4 k-points): 29 s on 16 vCPUs (AMD EPYC).", "r²SCAN+SOC single point with band energies (12 atoms, 45 k-points, with a search for the band edges over many further k-points): 40 s on 16 vCPUs (AMD EPYC).", "Together these used 18 vCPU-minutes.", "Of these, the runs added for a study of the band edges with spin–orbit coupling (methods run: r²SCAN+SOC) used 11 vCPU-minutes.", "A calculation may also rest on runs that weren't added for it."]}}